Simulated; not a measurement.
{"material": "amorphous Ta₀.₇Si₀.₃O₂.₃₅ on InGaAs₂", "family": "amorphous insulators on silicon, germanium and other cubic channels", "design": {"channel": "InGaAs2", "host": "Ta", "guest": "Si", "share": 0.3, "nitrogen": 0}, "what": "one cell of amorphous Ta₀.₇Si₀.₃O₂.₃₅", "formula": "Ta22O73Si9", "method": "Quenched from the melt with the learned potential PET-MAD, which also gave the vibrations, and relaxed with its cell in r²SCAN (our DFT code). The gap with vibrations is from one snapshot, so its difference from the gap at rest is noisy. A gap is at Γ. It passes over one filled level for every 20 anions, and up to as many empty ones that are spread over fewer than ten atoms. The optical permittivity is from r²SCAN in VASP.", "check_against_measurements": {"summary": "This method failed its check, against internal photoemission from one group on 12 channels and photoemission from seven groups on silicon. Between channels, a change in the insulator's conduction edge over the channel's valence edge was 0.68 eV off (root mean square), where 0.5 was allowed and predicting no change gives 0.70. A change of insulator was 0.69 eV off for electrons, against 0.64, and 0.87 for holes, against 0.92. Without silica, both were about twice as far off as predicting no change. Against internal photoemission, the conduction edges of insulators other than silica lay 0.5 eV too low on silicon, on average, and 0.5 eV too high on germanium. Barriers for holes were 0.7 eV too high on average, and Al₂O₃'s and HfO₂'s on silicon 0.9 to 2.3 eV too high. Nine of the alloy channels weren't compared, SiGe among them. The channel's gap, which the barrier for electrons subtracts, is unchecked, as are the density, the permittivity and the bonds.", "properties": {}}, "caveats": ["By our own rule, a cell is partly crystallised if its cations' strongest Bragg peak is over half a perfect crystal's. Glassy ones have 0.15 to 0.4 of it, and some lie between.", "The hybrid's gaps of these glasses can miss those of real films by about 2 eV either way. Silica's is 9.9 eV against a measured 8.9 (Afanas'ev and Stesmans, 2000)."], "quench_ps": 13.8, "partly_crystallised": false, "density_g_cm3": 5.364, "optical_permittivity_zz": 3.342, "gap_ev": {"r2scan": 4.15, "hse06": 5.246, "dielectric_dependent_pbe0": 6.488, "dielectric_dependent_pbe0_with_vibrations": 6.288}, "cations": {"Si": {"anions_around": 4.0, "median_bond_angstrom": 1.626}, "Ta": {"anions_around": 5.455, "median_bond_angstrom": 1.941}}, "largest_force_left_ev_angstrom": 0.049, "structure_from_learned_potential": {"lattice_angstrom": [[11.844, 0.0, 0.0], [0.0, 11.844, 0.0], [0.0, 0.0, 11.844]], "sites_fractional": [["Si", 0.1949, 0.7953, 0.9443], ["O", 0.7912, 0.2033, 0.2987], ["O", 0.751, 0.7374, 0.8887], ["Si", 0.8205, 0.9037, 0.1412], ["O", 0.9005, 0.0843, 0.5982], ["O", 0.5859, 0.4086, 0.5974], ["O", 0.1406, 0.0111, 0.2228], ["O", 0.4615, 0.4445, 0.0623], ["O", 0.3021, 0.6624, 0.4047], ["O", 0.0069, 0.5833, 0.1472], ["O", 0.741, 0.5295, 0.8138], ["O", 0.8406, 0.2391, 0.0317], ["O", 0.5402, 0.5051, 0.791], ["O", 0.7305, 0.8892, 0.2405], ["Ta", 0.4415, 0.3206, 0.5375], ["Si", 0.2097, 0.0114, 0.1036], ["O", 0.7975, 0.6827, 0.5083], ["O", 0.4027, 0.4663, 0.4764], ["Si", 0.2072, 0.9043, 0.6949], ["Ta", 0.6358, 0.9458, 0.3618], ["O", 0.8334, 0.4092, 0.1765], ["Si", 0.3578, 0.3774, 0.816], ["Ta", 0.7461, 0.2694, 0.1691], ["O", 0.0903, 0.9776, 0.6947], ["O", 0.2152, 0.8496, 0.8196], ["O", 0.5451, 0.0169, 0.2457], ["O", 0.237, 0.3158, 0.8207], ["Ta", 0.4032, 0.5567, 0.3218], ["O", 0.4477, 0.2835, 0.8624], ["O", 0.8917, 0.8434, 0.6346], ["O", 0.0067, 0.1811, 0.183], ["O", 0.9212, 0.513, 0.5877], ["Ta", 0.491, 0.0885, 0.1131], ["Ta", 0.7874, 0.0968, 0.9566], ["O", 0.0544, 0.6931, 0.5255], ["O", 0.0831, 0.3349, 0.6396], ["O", 0.3986, 0.4054, 0.2677], ["O", 0.3851, 0.4014, 0.6804], ["Ta", 0.5327, 0.1543, 0.8214], ["Si", 0.6665, 0.3636, 0.491], ["O", 0.9665, 0.2828, 0.4572], ["Si", 0.8742, 0.5271, 0.8253], ["Ta", 0.4883, 0.5525, 0.6494], ["Ta", 0.4367, 0.0604, 0.594], ["O", 0.9777, 0.0738, 0.3771], ["O", 0.501, 0.2059, 0.6569], ["Ta", 0.9057, 0.7473, 0.9318], ["O", 0.9244, 0.9736, 0.1908], ["O", 0.4982, 0.0663, 0.9535], ["Ta", 0.0815, 0.526, 0.0055], ["Ta", 0.9204, 0.6842, 0.6009], ["Ta", 0.8619, 0.1564, 0.4596], ["Ta", 0.0221, 0.4214, 0.5144], ["O", 0.1626, 0.5052, 0.5212], ["O", 0.6113, 0.3507, 0.1974], ["O", 0.8748, 0.7921, 0.081], ["O", 0.954, 0.8681, 0.8491], ["O", 0.0496, 0.3667, 0.0179], ["O", 0.552, 0.6989, 0.7228], ["O", 0.1113, 0.5035, 0.8494], ["O", 0.6249, 0.7939, 0.4034], ["O", 0.3711, 0.6183, 0.1818], ["O", 0.9232, 0.6455, 0.7615], ["O", 0.3062, 0.9917, 0.6544], ["O", 0.5185, 0.0201, 0.7292], ["O", 0.3454, 0.0201, 0.1235], ["O", 0.9431, 0.0681, 0.9848], ["Ta", 0.9315, 0.9733, 0.7125], ["O", 0.3038, 0.7191, 0.972], ["O", 0.5253, 0.6477, 0.9734], ["O", 0.7518, 0.964, 0.0361], ["O", 0.5136, 0.9889, 0.4791], ["O", 0.5733, 0.6154, 0.5301], ["O", 0.7182, 0.4701, 0.4237], ["O", 0.6778, 0.1854, 0.8608], ["O", 0.2147, 0.8046, 0.6024], ["O", 0.168, 0.1241, 0.0342], ["O", 0.8198, 0.0361, 0.8097], ["O", 0.7434, 0.0317, 0.4333], ["O", 0.0328, 0.2122, 0.855], ["O", 0.9235, 0.4069, 0.796], ["O", 0.5597, 0.294, 0.4312], ["Ta", 0.0273, 0.2009, 0.0221], ["Ta", 0.0802, 0.3496, 0.7948], ["O", 0.552, 0.5922, 0.3087], ["O", 0.9109, 0.5729, 0.9521], ["O", 0.3494, 0.4962, 0.8815], ["O", 0.1807, 0.8981, 0.0335], ["Ta", 0.6216, 0.6381, 0.848], ["O", 0.3609, 0.1844, 0.5086], ["Ta", 0.3787, 0.5812, 0.0167], ["Ta", 0.9002, 0.5313, 0.2464], ["O", 0.7559, 0.2665, 0.5227], ["Si", 0.4783, 0.3613, 0.1652], ["O", 0.7913, 0.6372, 0.2845], ["O", 0.9912, 0.4884, 0.3647], ["O", 0.0825, 0.7109, 0.957], ["O", 0.223, 0.5247, 0.0609], ["Si", 0.0137, 0.0595, 0.2476], ["O", 0.4372, 0.2321, 0.1391], ["O", 0.6555, 0.1525, 0.0911], ["Ta", 0.2236, 0.6543, 0.5395], ["Ta", 0.6755, 0.6371, 0.4096], ["O", 0.3396, 0.6204, 0.6422]]}, "structure_after_r2scan": {"lattice_angstrom": [[11.898, 0.081, 0.196], [0.081, 11.739, 0.017], [0.196, 0.017, 11.975]], "sites_fractional": [["Si", 0.1917, 0.7929, 0.9418], ["O", 0.791, 0.2054, 0.2976], ["O", 0.7437, 0.7331, 0.895], ["Si", 0.8224, 0.9045, 0.1387], ["O", 0.8993, 0.0796, 0.5916], ["O", 0.5892, 0.4107, 0.5975], ["O", 0.1419, 0.0115, 0.2164], ["O", 0.4506, 0.436, 0.0667], ["O", 0.3059, 0.6708, 0.408], ["O", 0.0027, 0.5797, 0.1428], ["O", 0.7343, 0.5178, 0.8345], ["O", 0.8401, 0.242, 0.0286], ["O", 0.5397, 0.503, 0.7898], ["O", 0.7342, 0.8963, 0.2415], ["Ta", 0.4455, 0.324, 0.5409], ["Si", 0.2121, 0.0107, 0.0972], ["O", 0.8081, 0.6804, 0.498], ["O", 0.4116, 0.4758, 0.4832], ["Si", 0.2062, 0.9051, 0.6951], ["Ta", 0.6372, 0.9513, 0.3634], ["O", 0.8334, 0.4094, 0.1785], ["Si", 0.3576, 0.3772, 0.8162], ["Ta", 0.7472, 0.2707, 0.1693], ["O", 0.0864, 0.9744, 0.6932], ["O", 0.2117, 0.8457, 0.817], ["O", 0.5422, 0.0138, 0.2471], ["O", 0.2374, 0.3162, 0.8169], ["Ta", 0.4055, 0.5617, 0.3263], ["O", 0.4455, 0.2815, 0.8624], ["O", 0.8828, 0.8411, 0.6371], ["O", 0.0034, 0.1796, 0.1735], ["O", 0.9236, 0.5082, 0.5874], ["Ta", 0.4928, 0.0849, 0.1153], ["Ta", 0.786, 0.101, 0.9566], ["O", 0.0584, 0.694, 0.542], ["O", 0.0878, 0.3382, 0.637], ["O", 0.4044, 0.4062, 0.2791], ["O", 0.3883, 0.4043, 0.6826], ["Ta", 0.536, 0.154, 0.8222], ["Si", 0.6689, 0.3657, 0.4897], ["O", 0.9724, 0.2793, 0.4579], ["Si", 0.8673, 0.5213, 0.83], ["Ta", 0.4908, 0.5567, 0.6513], ["Ta", 0.4365, 0.0635, 0.5995], ["O", 0.9747, 0.0708, 0.3673], ["O", 0.505, 0.2074, 0.6571], ["Ta", 0.8976, 0.744, 0.9304], ["O", 0.9299, 0.9695, 0.1814], ["O", 0.5062, 0.0676, 0.9561], ["Ta", 0.0794, 0.5272, 0.9995], ["Ta", 0.9173, 0.6815, 0.6023], ["Ta", 0.8641, 0.1556, 0.4566], ["Ta", 0.027, 0.4207, 0.5096], ["O", 0.1665, 0.5065, 0.5115], ["O", 0.6108, 0.3531, 0.1949], ["O", 0.871, 0.7878, 0.08], ["O", 0.9456, 0.8629, 0.844], ["O", 0.0485, 0.366, 0.0085], ["O", 0.5504, 0.6998, 0.7299], ["O", 0.1111, 0.5063, 0.8438], ["O", 0.6313, 0.8, 0.409], ["O", 0.3698, 0.6144, 0.1849], ["O", 0.9072, 0.6399, 0.7607], ["O", 0.3043, 0.9963, 0.6615], ["O", 0.517, 0.02, 0.7317], ["O", 0.3466, 0.0179, 0.1174], ["O", 0.9421, 0.0683, 0.9792], ["Ta", 0.9279, 0.9715, 0.7097], ["O", 0.2995, 0.7158, 0.9719], ["O", 0.5191, 0.642, 0.9777], ["O", 0.7558, 0.9642, 0.0345], ["O", 0.5143, 0.9941, 0.4827], ["O", 0.5837, 0.6203, 0.537], ["O", 0.7194, 0.4721, 0.4194], ["O", 0.6782, 0.1895, 0.8608], ["O", 0.2199, 0.8084, 0.6001], ["O", 0.1698, 0.123, 0.0267], ["O", 0.8207, 0.0407, 0.8086], ["O", 0.7426, 0.0358, 0.4331], ["O", 0.0377, 0.2086, 0.8485], ["O", 0.9235, 0.4034, 0.7965], ["O", 0.5644, 0.296, 0.4328], ["Ta", 0.0282, 0.1987, 0.0134], ["Ta", 0.0817, 0.35, 0.7907], ["O", 0.5515, 0.6042, 0.315], ["O", 0.9094, 0.57, 0.9513], ["O", 0.3496, 0.4943, 0.8851], ["O", 0.1805, 0.898, 0.0289], ["Ta", 0.6162, 0.6338, 0.853], ["O", 0.3616, 0.1908, 0.5172], ["Ta", 0.372, 0.5766, 0.022], ["Ta", 0.899, 0.5309, 0.2471], ["O", 0.7593, 0.269, 0.5203], ["Si", 0.4771, 0.359, 0.1716], ["O", 0.7896, 0.6413, 0.2796], ["O", 0.9886, 0.4902, 0.3648], ["O", 0.0788, 0.71, 0.9552], ["O", 0.2164, 0.5234, 0.0618], ["Si", 0.0131, 0.0581, 0.2386], ["O", 0.4386, 0.2276, 0.1518], ["O", 0.6575, 0.1522, 0.0924], ["Ta", 0.2273, 0.6549, 0.543], ["Ta", 0.6798, 0.641, 0.41], ["O", 0.3395, 0.6216, 0.6455]]}, "run_times": ["r²SCAN and HSE06 on the channel's crystal in our DFT code (8 atoms): 279 s on 16 vCPUs (AMD EPYC).", "melt, quench and vibrations of the glass with PET-MAD, 6 runs (104 atoms): 1,249 to 1,874 s each on 4 vCPUs (AMD EPYC, Intel Xeon).", "r²SCAN relaxation of the glass in our DFT code, 6 runs (104 atoms): 142 to 403 s each on 16 vCPUs (AMD EPYC, Intel Xeon).", "levels of the glass in our DFT code, once with HSE06 and twice with dielectric-dependent PBE0, 6 runs (104 atoms): 232 to 567 s each on 16 vCPUs (AMD EPYC, Intel Xeon).", "melt and quench of the insulator on the channel with PET-MAD, 10 runs (244 atoms): 853 to 1,326 s each on 16 vCPUs (AMD EPYC, Intel Xeon).", "r²SCAN relaxation of the stack in our DFT code, 10 runs (244 atoms): 240 to 508 s each on 16 vCPUs (AMD EPYC, Intel Xeon)."]}